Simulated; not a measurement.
{"formula": "GeOF2", "space_group": "P2_1", "property": "refractive index and optical absorption", "method": {"name": "r²SCAN+rVV10 by independent particles, moved to HSE06's gap, without excitons, local fields, phonons or spin–orbit coupling", "program": "dft", "known_error": "In our tests on 54 crystals with direct gaps over 1.2 eV, it missed the refractive index measured below the gap by 3% on average, while Abbe numbers were about a quarter too high, and absorption near the edge was often only half the measured."}, "notes": ["Local fields would lower the index and the absorption most for light polarised perpendicular to its chains.", "The onsets share the error of HSE06's gap. In our tests on 19 crystals other than halides to which it gave over 6 eV, HSE06 missed the measured gap, mostly an edge of absorption, by 0.65 eV on average, and was usually too narrow.", "The remaining notes are on the crystal's structure and ground state.", "The gap of a halide in r²SCAN+rVV10 is typically 25 to 35% too narrow, by our tests."], "caution": "The crystal's structure or ground state is in some doubt; see the notes after the results.", "structure": {"cell": {"a": 4.699, "b": 8.28, "c": 5.502, "beta": 90.13}, "sites": [["Ge", "2a", 0.0071, 0, 0.3338], ["Ge", "2a", 0.3201, 0.7418, 0.0145], ["O", "2a", 0.1832, 0.8198, 0.2812], ["O", "2a", 0.196, 0.5566, 0.917], ["F", "2a", 0.218, 0.4805, 0.4276], ["F", "2a", 0.2521, 0.1437, 0.4083], ["F", "2a", 0.3261, 0.215, 0.9276], ["F", "2a", 0.2848, 0.8818, 0.7886]], "relaxed_in": "r²SCAN+rVV10", "starting_structure": "a calculated one from the Open Quantum Materials Database"}, "values": {"refractive_index_at_long_wavelengths": 1.52, "electronic_permittivity": 2.32, "refractive_index_at_589_nm": 1.53, "refractive_index_at_589_nm_by_polarisation": {"at 16° from a": 1.52, "at 16° from c": 1.54, "along b": 1.55}, "birefringence_at_long_wavelengths": 0.025, "birefringence_at_589_nm": 0.026, "abbe_number": 67, "onset_of_direct_absorption_at_1_per_μm_eV": 6.54, "onset_above_band_gap_eV": 0.21, "onset_of_direct_absorption_at_10_per_μm_eV": 7.18, "direct_absorption_at_589_nm_per_μm": 0, "efficiency_of_an_ideal_solar_cell_0.5_μm_thick_by_direct_absorption_percent": 0.0}, "ground_state": {"method": "r²SCAN+rVV10", "program": "dft", "energy_above_hull_meV_per_atom": 57, "magnetic_order": "none"}, "notes_on_the_results": {"notes": ["Every transition is moved up by 1.37 eV, which makes the least direct gap 6.47 eV, as in HSE06. The band gap in HSE06 is 6.32 eV, and without phonons nothing is absorbed between the two.", "The transition across r²SCAN+rVV10's least direct gap, at Γ, is weak: its Kane energy 2|p|²/m is 0.98 eV, as a mean over polarisations. That is summed over the 2 transitions within about 0.03 eV of the lowest. The first transition at that point whose mean Kane energy is 1 eV or more lies 0.39 eV higher.", "Some polarisation reaches 1 per μm at 6.48 eV, and at 6.62 eV all of them do, a spread of 0.14 eV. The first polarisation lies nearly perpendicular to the bc plane and the last along b, 90° apart.", "Up to 13 eV, the mean ε₂, smoothed by 0.1 eV, has peaks of 1.2 at 8.7 eV, 1.2 at 10.6 eV and 2.4 at 12.3 eV.", "The remaining notes are on the crystal's structure and ground state.", "The crystal's relaxation moved far from the starting structure.", "Another structure of this formula, one from our own calculations in space group P2_1/c, whose strongest bonds, judged by their lengths, form layers, lies 47 meV per atom below the crystal."]}, "run_times": {"this_property": ["HSE06 single point with band energies (16 atoms, 24 k-points, bands at 5 k-points): 20 s on 16 vCPUs (AMD EPYC).", "r²SCAN+rVV10 single point with independent-particle optics (16 atoms, 72 k-points, 115 bands, k·p interpolation between the k-points): 57 s on 4 vCPUs (AMD EPYC).", "r²SCAN+rVV10 single point with independent-particle optics (16 atoms, 72 k-points, 1 k-point for the optics, 30 empty bands): 44 s on 4 vCPUs (AMD EPYC).", "Together these used 12 vCPU-minutes."]}}